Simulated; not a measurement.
{"material": "amorphous Hf₆₀Ti₃₅Lu₅ oxide", "family": "amorphous high-κ oxides", "design": {"base": "Hf", "second": "Ti", "second_percent": 35, "third": "Lu", "third_percent": 5, "fourth": null, "fourth_percent": 0, "nitrogen": 0}, "nominal_atomic_percent": {"Hf": 20.17, "Lu": 1.68, "O": 66.39, "Ti": 11.76}, "method": "One cell of this glass, which learned potentials quenched from the melt and DFT then relaxed. One cell's values scatter about the glass's. Springs kept the hot anions from pairing. So fast a quench leaves more disorder than a real glass has, and the composition may really crystallise or unmix. VASP then calculated the cells in r²SCAN+rVV10 at one k-point, without spin. A cell counts as relaxed if no force is over 0.15 eV/Å. A learned potential proposes how the ions follow a strain or a field, and directions in which it slides are pinned. That can leave one cell's modulus a fifth too high. The moduli are Voigt's averages, an upper bound. Neighbours are counted within 1.32 times the cation's usual distance to its three nearest anions, and their means are over the cations. The mean bond length averages each kind of bond's median. The formation energy is from the elements' crystals and molecules, whose runs had their own cutoff and k-meshes, with no correction. The electrons' responses are plain r²SCAN's. The spectrum is of independent electrons on a finer mesh, with the empty bands raised by HSE06's shift. Tauc's line is fitted where α is 30,000 to 200,000 per cm, and no gap is given where it ends well below the cells' lowest transitions. The index is at 633 nm, from ε∞ in a finite field, with that spectrum's dispersion.", "check_against_measurements": {"summary": "Against measurements on dense films and bulk glasses of oxides and oxynitrides, this method's mean error, and its root-mean-square error in a change, were: density 1% low and 5% (45 cases); Young's modulus 18% low and 21% (29 cases); index 1% high and 3% (34 cases); dielectric constant κ 3% low and 37% (76 cases); Tauc gap 13% low and 23% (31 cases, and 1 with no value). Over amorphous materials of all sorts, they were 1% high and 2% for 50 bond lengths, and 1% high and 13% for 53 coordination numbers. No formation energy or thermal conductivity was compared.", "properties": {"density": {"bar": "met", "least_change_taken_as_resolved": "12%"}, "Young's modulus": {"bar": "missed, with an error in a change of 21% (23% among films), against a bar of 11% and 64% for predicting no change", "least_change_taken_as_resolved": "26%"}, "refractive index": {"bar": "missed, with an error in a change of 4.1% among films, against a bar of 3.5% and 19% for predicting no change", "least_change_taken_as_resolved": "7%"}, "dielectric constant κ": {"bar": "missed, with an error in a change of 37% (45% among films), against a bar of 15% and 90% for predicting no change", "least_change_taken_as_resolved": "57%"}, "Tauc gap": {"bar": "missed, with an error in a change of 23%, against a bar of 9% and 39% for predicting no change", "least_change_taken_as_resolved": "26%"}, "mean bond length": {"bar": "missed, with an error in a change of 2.7% among films, against a bar of 2% and 22% for predicting no change", "least_change_taken_as_resolved": "4%"}, "mean coordination number": {"bar": "missed, with an error in a change of 13% (15% among films), against a bar of 10% and 69% for predicting no change", "least_change_taken_as_resolved": "17%"}}}, "atoms_in_the_cell": {"Hf": 20, "Lu": 2, "O": 67, "Ti": 12}, "density_g_per_cm3": 7.817, "youngs_modulus_gpa": 151.18, "mean_coordination": 6.235, "mean_bond_length_angstrom": 2.076, "formation_energy_ev_per_atom": -3.591, "bulk_modulus_gpa": 123.5, "shear_modulus_gpa": 58.327, "failures": [], "structure_from_the_learned_potential": {"cubic_cell_side_angstrom": 10.609, "positions_angstrom": {"Hf": [[2.242, 5.005, 9.602], [2.444, 8.235, 9.093], [5.358, 9.94, 9.719], [5.749, 6.018, 5.152], [3.839, 2.443, 0.18], [0.734, 1.007, 7.799], [10.009, 6.746, 10.15], [1.421, 6.115, 6.58], [5.737, 3.853, 2.628], [9.277, 4.279, 8.124], [9.368, 0.675, 2.768], [6.974, 9.673, 5.697], [3.946, 8.657, 6.022], [8.545, 5.785, 2.435], [2.464, 4.083, 3.13], [7.729, 2.478, 0.457], [7.85, 1.459, 7.903], [4.219, 7.014, 2.411], [4.556, 1.009, 7.273], [0.62, 2.426, 10.513]], "Lu": [[5.47, 4.187, 8.024], [8.974, 6.624, 5.45]], "O": [[8.686, 6.191, 8.651], [7.521, 6.805, 3.839], [6.643, 8.382, 9.388], [8.938, 2.346, 4.1], [0.317, 7.826, 3.478], [5.813, 2.822, 0.762], [3.801, 0.244, 3.216], [2.41, 6.005, 2.285], [5.337, 8.171, 1.059], [7.819, 0.802, 5.847], [2.293, 1.142, 0.95], [6.51, 9.733, 3.725], [3.916, 2.909, 7.187], [2.748, 8.53, 2.168], [9.442, 9.898, 1.311], [0.048, 10.331, 6.162], [2.944, 2.521, 4.524], [4.957, 10.407, 5.662], [2.338, 9.397, 5.009], [5.588, 5.69, 1.441], [4.055, 9.506, 8.036], [7.558, 3.327, 9.094], [8.318, 8.386, 6.727], [2.051, 4.563, 7.649], [6.753, 4.267, 4.466], [6.077, 6.028, 9.063], [10.349, 6.135, 1.499], [9.47, 8.556, 9.296], [7.722, 0.71, 9.967], [8.061, 6.79, 0.64], [9.941, 2.404, 8.709], [7.743, 4.081, 1.85], [10.194, 5.147, 6.522], [0.961, 8.003, 0.218], [4.534, 7.591, 4.31], [2.553, 0.979, 6.483], [0.156, 7.781, 6.054], [2.844, 7.431, 7.138], [3.908, 3.071, 2.177], [5.955, 2.03, 3.836], [9.187, 9.768, 4.105], [9.659, 2.117, 1.154], [3.244, 6.632, 10.025], [5.884, 7.899, 6.455], [7.474, 1.04, 2.037], [4.754, 1.274, 9.293], [1.969, 2.149, 9.006], [6.412, 10.557, 7.815], [8.559, 3.146, 6.544], [4.635, 5.323, 6.496], [4.456, 5.154, 3.616], [3.422, 9.481, 10.37], [9.608, 5.123, 4.03], [1.163, 9.536, 8.177], [0.925, 6.705, 8.638], [9.331, 0.06, 8.042], [2.027, 3.745, 0.657], [0.303, 0.455, 9.973], [0.673, 3.22, 3.329], [10.602, 4.604, 9.793], [0.878, 0.349, 3.586], [7.315, 5.777, 6.601], [0.611, 2.571, 6.229], [6.202, 2.382, 6.844], [4.03, 4.047, 9.617], [1.942, 4.807, 5.087], [4.984, 0.274, 1.059]], "Ti": [[3.194, 10.263, 1.444], [0.312, 9.357, 4.613], [7.1, 7.135, 7.946], [10.115, 9.004, 7.455], [6.282, 6.894, 0.146], [9.352, 10.203, 10.163], [1.168, 7.392, 1.971], [2.426, 3.173, 6.24], [10.244, 3.508, 4.762], [7.299, 2.608, 5.204], [2.519, 0.623, 4.479], [5.837, 0.471, 2.842]]}}, "structure_relaxed_by_dft": {"cubic_cell_side_angstrom": 10.574, "positions_angstrom": {"Hf": [[2.252, 5.016, 9.607], [2.479, 8.215, 9.041], [5.328, 9.916, 9.713], [5.731, 5.992, 5.113], [3.794, 2.422, 0.172], [0.77, 0.993, 7.801], [9.975, 6.701, 10.119], [1.476, 6.095, 6.571], [5.712, 3.859, 2.596], [9.226, 4.258, 8.077], [9.304, 0.656, 2.765], [7.112, 9.536, 5.4], [3.986, 8.656, 5.972], [8.492, 5.805, 2.438], [2.447, 4.06, 3.115], [7.702, 2.49, 0.465], [7.844, 1.419, 7.875], [4.182, 7.015, 2.365], [4.602, 0.984, 7.243], [0.586, 2.455, 10.496]], "Lu": [[5.478, 4.183, 8.013], [8.989, 6.557, 5.457]], "O": [[8.685, 6.192, 8.586], [7.505, 6.845, 3.884], [6.656, 8.375, 9.332], [8.876, 2.289, 4.094], [0.205, 7.781, 3.487], [5.788, 2.836, 0.733], [3.741, 0.262, 3.218], [2.382, 5.995, 2.29], [5.278, 8.207, 0.98], [7.723, 0.739, 5.839], [2.203, 1.179, 0.996], [6.42, 9.638, 3.508], [3.923, 2.881, 7.186], [2.692, 8.515, 2.173], [9.424, 9.823, 1.339], [0.06, 10.285, 6.143], [2.945, 2.509, 4.523], [5.07, 10.346, 5.632], [2.315, 9.36, 4.985], [5.613, 5.732, 1.458], [4.088, 9.439, 8.012], [7.53, 3.322, 9.043], [8.334, 8.347, 6.698], [2.08, 4.546, 7.651], [6.732, 4.256, 4.432], [6.059, 6.044, 9.025], [10.299, 6.079, 1.508], [9.47, 8.527, 9.265], [7.761, 0.731, 9.963], [8.046, 6.791, 0.626], [9.919, 2.399, 8.674], [7.727, 4.086, 1.843], [10.216, 5.081, 6.491], [0.943, 7.942, 0.241], [4.501, 7.57, 4.27], [2.583, 0.925, 6.482], [0.202, 7.741, 6.063], [2.889, 7.416, 7.101], [3.893, 3.045, 2.173], [5.931, 2.032, 3.812], [9.036, 9.719, 4.161], [9.631, 2.104, 1.195], [3.27, 6.642, 10.052], [5.937, 7.874, 6.355], [7.427, 1.045, 2.014], [4.671, 1.269, 9.27], [1.983, 2.144, 9.028], [6.372, 0.022, 7.952], [8.568, 3.103, 6.489], [4.609, 5.33, 6.478], [4.434, 5.149, 3.578], [3.331, 9.529, 10.327], [9.529, 5.048, 4.01], [1.181, 9.509, 8.169], [0.968, 6.689, 8.618], [9.335, 0.049, 8.015], [2.002, 3.765, 0.687], [0.295, 0.465, 9.957], [0.671, 3.174, 3.371], [10.553, 4.597, 9.757], [0.81, 0.313, 3.578], [7.297, 5.709, 6.597], [0.659, 2.531, 6.216], [6.198, 2.386, 6.805], [4.017, 4.052, 9.606], [1.996, 4.82, 5.07], [4.88, 0.338, 1.044]], "Ti": [[3.092, 10.248, 1.443], [0.311, 9.3, 4.62], [7.085, 7.156, 7.879], [10.097, 8.954, 7.462], [6.27, 6.918, 0.114], [9.327, 10.168, 10.16], [1.121, 7.355, 1.988], [2.452, 3.184, 6.245], [10.178, 3.464, 4.791], [7.243, 2.575, 5.174], [2.467, 0.646, 4.475], [5.754, 0.499, 2.779]]}}, "run_times": ["melt and quench on the learned potential PET-MAD-S 1.6 (with VASP's single points, to correct its pressure), 6 runs (98 to 101 atoms): 8,720 to 18,555 s each on 4 vCPUs (AMD EPYC).", "r²SCAN+rVV10 relaxation in VASP, 6 runs (98 to 101 atoms): 823 to 5,444 s each on 16 vCPUs (AMD EPYC, Intel Xeon).", "r²SCAN response to a field in VASP, 4 runs (98 to 101 atoms): 2,016 to 2,716 s each on 16 vCPUs (AMD EPYC).", "r²SCAN+rVV10 force constants in VASP, 4 runs (98 to 101 atoms): 870 to 1,207 s each on 16 vCPUs (AMD EPYC, Intel Xeon).", "r²SCAN+rVV10 elastic constants in VASP, 6 runs (98 to 101 atoms): 1,502 to 3,693 s each on 16 vCPUs (AMD EPYC).", "HSE06 levels in VASP, 4 runs (98 to 101 atoms): 253 to 488 s each on 16 vCPUs (AMD EPYC, Intel Xeon).", "r²SCAN optical spectrum in VASP, 4 runs (98 to 101 atoms): 663 to 1,875 s each on 16 vCPUs (AMD EPYC, Intel Xeon)."]}